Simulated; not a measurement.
{"material": "Two layers of GaSe-type In₂SSe (S–In–In–Se from the bottom), antiparallel", "series": ["One layer on GaSe-type In₂SSe (S–In–In–Se from the bottom), antiparallel, on a common lattice: the upper layer changes", "GaSe-type In₂SSe (S–In–In–Se from the bottom) on one layer, antiparallel, on a common lattice: the lower layer changes"], "method": "Plane-wave PAW DFT in VASP, with static nuclei and a dipole correction, for a free-standing stack. It's relaxed in r²SCAN+rVV10 at 380 eV and 12×12 k-points, and again in each of rev-vdW-DF2, optB86b-vdW and LDA, on that method's own lattice. The lattice is the lone layer's. HSE06-D3(BJ) gives single points on the r²SCAN+rVV10 structures, at 350 eV and 6×6 k-points. Levels are generalised Kohn–Sham ones, on the mesh and the lines of symmetry, or for HSE06 on its mesh and at the main method's edges and valleys. Spin–orbit coupling is left out unless it's named, and starts with spin were tried in r²SCAN+rVV10. Each layer's type of structure is assumed, and it may never have been made in that form. The whole upper layer is shifted along the cell's long diagonal, and at each shift only its mean place in the plane is held. Each stacking keeps its symmetry, which in the hollows is threefold. Barriers and stresses are read from a Fourier series through those energies and slopes. Real bilayers switch by moving their walls, so the barrier gives no coercive field. The FFT grids are set by hand, so that compared runs share them, and VASP warns wherever one is under its accurate size.", "definitions": "In the eclipsed stacking the facing anions lie over each other, and the hollow ones are a third and two thirds of the cell's long diagonal from it. A stacking's letters are its planes' sites from the bottom, with capitals for the anions and a space between layers. Two layers are parallel if the sites run the same way from the first plane of each to its second. The binding energy is against the layers alone on the same lattice, per area of one interface, and a spacing is between the facing planes of atoms. The potential's step is the electrostatic potential in the vacuum above less that below, and so is positive where the dipole points up. An electron's vacuum level is that much higher below than above. The polarisation is the dipole per area, which is ε₀ times the step. The moved electrons are those that cross the middle of a gap as the layers are put together.", "known_errors": ["Against measurements, r²SCAN+rVV10's mean absolute error, as a share of their mean, is 16% for the steps of BN's and four dichalcogenides' parallel stacks of 2 to 6 layers (chiefly Wang et al., arXiv:2108.07659, and Cao et al., arXiv:2407.20303; 14 values, mostly too low; 18% in changes between like cases, with 13 of 16 the right way; mark met); 2.8% for a BN bilayer's steps up to 1.7 GPa (arXiv:2609.30491; 5 values, mostly too high; 13% in changes between like cases, with 10 of 10 the right way; mark met); 6% for the splittings at K between the layers of WSe₂ (2 values; 36% in changes between like cases, with 1 of 1 the right way; mark met); 7% for bilayers' shear modes (10 values, mostly too low; 29% in changes between like cases, with 4 of 4 the right way; mark met); 6% for their breathing modes (7 values, mostly too low; 48% in changes between like cases, with 5 of 5 the right way; mark met); 51% for a shear wall's width in WS₂ (Weston et al., arXiv:1911.12664, who don't define it; 1 value, too high; mark missed); 0.3% for hexagonal layers' lattice constants, against their bulk crystals' (11 values, mostly too high; 2.2% in changes between like cases, with 53 of 53 the right way; mark met); 1.6% for the distances between layers' middles, against their bulk crystals' (13 values, mostly too high; 3.4% in changes between like cases, with 67 of 67 the right way; mark met). The marks are our own, and were set beforehand.", "Barriers and binding energies weren't checked against measurements. In an early sample of these bilayers, the bridge's energy differs from the RPA's by 6% (40 cases, and 30% at worst) in r²SCAN+rVV10, and by 77% (40 cases, mostly above, and 124% at worst) in HSE06-D3(BJ). Neither the RPA nor HSE06-D3(BJ) has its own spacings, on which that energy depends steeply.", "The LDA has no long-range dispersion. Its binding energies in an early sample of bilayers differ from r²SCAN+rVV10's by 34% (144 cases, mostly below, and 50% at worst).", "In an early sample, Quantum ESPRESSO differs from VASP by 7% (47 cases, mostly below, and at worst −9.9 against +1.9 mV) in the step, and 11% (56 cases, mostly below, and 18% at worst) in the bridge's energy. Each such percentage is the sum of the differences' sizes over the sum of the values'. A later case can differ by more than the sample's worst.", "A Janus layer's own step differs between the codes through Quantum ESPRESSO's potentials, which were made for PBE. In one MoSSe layer its step is 11% under VASP's with PseudoDojo's and 5% over with SG15's, while harder potentials move VASP's by under 2%.", "Band edges and gaps weren't checked against measurements. These methods' gaps, HSE06's included, are usually under a free layer's quasiparticle gap."], "layers_from_the_bottom": [{"layer": "GaSe-type In₂SSe (S–In–In–Se from the bottom)", "structure": "of GaSe's type", "r²SCAN+rVV10": {"own_lattice_constant_A": 3.93, "strain_percent": 0.0, "size_of_its_own_step_V": 0.173}}], "symmetry": "The two hollow stackings aren't related by symmetry, so they can differ in energy, and their dipoles needn't be opposite.", "lattice_constant_A": {"r²SCAN+rVV10": 3.93, "rev-vdW-DF2": 3.957, "optB86b-vdW": 3.945, "LDA": 3.877}, "binding_energy_in_the_lower_hollow_meV_per_A2": {"r²SCAN+rVV10": 14.92, "LDA": 9.95}, "stackings": {"first hollow": {"sites": "AbbA BaaB", "spacing_A": {"r²SCAN+rVV10": 3.109, "rev-vdW-DF2": 3.033, "optB86b-vdW": 3.031, "LDA": 2.906}, "potential's_step_mV": {"r²SCAN+rVV10": 304.3, "rev-vdW-DF2": 385.6, "optB86b-vdW": 393.0, "LDA": 328.2, "HSE06-D3(BJ)": 328.8}, "upward_force_left_on_the_upper_layer_eV_per_A_per_cell": {"HSE06-D3(BJ)": -0.085}, "electrons_moved_up_1e12_per_cm2": {"r²SCAN+rVV10": [1.05]}, "shear_mode_of_rigid_layers_per_cm": {"r²SCAN+rVV10": 13.1, "rev-vdW-DF2": 12.6, "optB86b-vdW": 12.8, "LDA": 13.5}, "breathing_mode_of_rigid_layers_per_cm": {"r²SCAN+rVV10": 25.3, "rev-vdW-DF2": 25.5, "optB86b-vdW": 25.6, "LDA": 27.1}, "gap_eV": {"r²SCAN+rVV10": 1.67, "rev-vdW-DF2": 1.095, "rev-vdW-DF2 with spin–orbit coupling": 1.079, "optB86b-vdW": 1.17, "LDA": 1.227, "HSE06": 2.06}, "valence_and_conduction_edges_against_the_vacuum_above_eV": {"r²SCAN+rVV10": [-6.017, -4.348], "rev-vdW-DF2": [-5.887, -4.792], "rev-vdW-DF2 with spin–orbit coupling": [-5.861, -4.782], "optB86b-vdW": [-5.861, -4.691], "LDA": [-5.871, -4.644], "HSE06": [-6.255, -4.195]}, "their_places": {"r²SCAN+rVV10": ["0.19 of the way from Γ to K, with 59% and 41% on the layers from the bottom", "Γ, with 37% and 63% on the layers from the bottom"], "rev-vdW-DF2 with spin–orbit coupling": ["0.19 of the way from Γ to K, with 60% and 40% on the layers from the bottom", "Γ, with 37% and 63% on the layers from the bottom"], "HSE06": ["0.19 of the way from Γ to K, with 60% and 40% on the layers from the bottom", "Γ, with 37% and 63% on the layers from the bottom"]}}, "second hollow": {"sites": "AbbA CbbC", "energy_over_the_first_hollow_meV_per_cell": {"r²SCAN+rVV10": 2.44, "optB86b-vdW": -5.46, "LDA": -4.44, "HSE06-D3(BJ)": -5.7}, "spacing_A": {"r²SCAN+rVV10": 3.052, "rev-vdW-DF2": 2.922, "optB86b-vdW": 2.93, "LDA": 2.765}, "potential's_step_mV": {"r²SCAN+rVV10": 322.8, "rev-vdW-DF2": 398.5, "optB86b-vdW": 404.4, "LDA": 336.7, "HSE06-D3(BJ)": 351.3}, "upward_force_left_on_the_upper_layer_eV_per_A_per_cell": {"HSE06-D3(BJ)": -0.083}, "electrons_moved_up_1e12_per_cm2": {"r²SCAN+rVV10": [0.71]}, "shear_mode_of_rigid_layers_per_cm": {"r²SCAN+rVV10": 13.8, "rev-vdW-DF2": 15.0, "optB86b-vdW": 14.9, "LDA": 16.8}, "breathing_mode_of_rigid_layers_per_cm": {"r²SCAN+rVV10": 23.2, "rev-vdW-DF2": 23.5, "optB86b-vdW": 23.6, "LDA": 24.6}, "gap_eV": {"r²SCAN+rVV10": 1.627, "rev-vdW-DF2": 1.038, "rev-vdW-DF2 with spin–orbit coupling": 1.023, "optB86b-vdW": 1.116, "LDA": 1.145, "HSE06": 2.018}, "valence_and_conduction_edges_against_the_vacuum_above_eV": {"r²SCAN+rVV10": [-5.977, -4.35], "rev-vdW-DF2": [-5.834, -4.796], "rev-vdW-DF2 with spin–orbit coupling": [-5.809, -4.787], "optB86b-vdW": [-5.811, -4.695], "LDA": [-5.797, -4.652], "HSE06": [-6.211, -4.193]}, "their_places": {"r²SCAN+rVV10": ["0.19 of the way from Γ to K, with 60% and 40% on the layers from the bottom", "Γ, with 34% and 66% on the layers from the bottom"], "rev-vdW-DF2 with spin–orbit coupling": ["0.19 of the way from Γ to K, with 61% and 39% on the layers from the bottom", "Γ, with 35% and 65% on the layers from the bottom"], "HSE06": ["0.19 of the way from Γ to K, with 61% and 39% on the layers from the bottom", "Γ, with 34% and 66% on the layers from the bottom"]}}, "bridge": {"sites": "midway between the hollows", "energy_over_the_first_hollow_meV_per_cell": {"r²SCAN+rVV10": 19.34, "LDA": 17.49, "HSE06-D3(BJ)": 23.58}, "spacing_A": {"r²SCAN+rVV10": 3.21, "LDA": 3.005}, "potential's_step_mV": {"r²SCAN+rVV10": 328.9, "LDA": 356.4, "HSE06-D3(BJ)": 355.3}, "upward_force_left_on_the_upper_layer_eV_per_A_per_cell": {"HSE06-D3(BJ)": -0.08}}, "eclipsed": {"sites": "AbbA AccA", "energy_over_the_first_hollow_meV_per_cell": {"r²SCAN+rVV10": 84.04, "optB86b-vdW": 85.42, "LDA": 72.66, "HSE06-D3(BJ)": 124.2}, "spacing_A": {"r²SCAN+rVV10": 3.817, "rev-vdW-DF2": 3.717, "optB86b-vdW": 3.707, "LDA": 3.652}, "potential's_step_mV": {"r²SCAN+rVV10": 371.8, "rev-vdW-DF2": 468.5, "optB86b-vdW": 474.2, "LDA": 416.4, "HSE06-D3(BJ)": 396.1}, "upward_force_left_on_the_upper_layer_eV_per_A_per_cell": {"HSE06-D3(BJ)": -0.073}}}, "sliding_between_the_hollows": {"change_in_the_step_from_the_first_to_the_second_mV": {"r²SCAN+rVV10": 18.4, "rev-vdW-DF2": 12.9, "optB86b-vdW": 11.3, "LDA": 8.5, "HSE06-D3(BJ)": 22.4}, "half_the_change_in_polarisation_pC_per_m": {"r²SCAN+rVV10": 0.082, "rev-vdW-DF2": 0.057, "optB86b-vdW": 0.05, "LDA": 0.038, "HSE06-D3(BJ)": 0.099}, "methods_agree_on_that_change's_sign": "yes", "methods_agree_on_the_lower_hollow": "no", "barrier_from_the_lower_hollow_meV_per_cell": {"r²SCAN+rVV10": 19.45, "LDA": 21.96}, "barrier_from_the_lower_hollow_meV_per_A2": {"r²SCAN+rVV10": 1.455, "LDA": 1.687}, "barrier_from_the_higher_hollow_meV_per_cell": {"r²SCAN+rVV10": 17.01, "LDA": 17.53}, "largest_shear_stress_out_of_the_lower_hollow_MPa": {"r²SCAN+rVV10": 301.0, "optB86b-vdW": 361.0, "LDA": 409.0}}, "r²SCAN+rVV10_along_the_long_diagonal": {"shift_from_the_eclipsed_stacking_A": [0.0, 1.134, 2.269, 2.836, 3.403, 3.97, 4.538, 5.672], "energy_meV_per_cell": [84.04, 53.42, 0.0, 10.18, 19.34, 12.92, 2.44, 55.19], "spacing_A": [3.817, 3.498, 3.109, 3.169, 3.21, 3.14, 3.052, 3.504], "potential's_step_mV": [371.8, 351.6, 304.3, 315.4, 328.9, 328.9, 322.8, 356.0]}, "r²SCAN+rVV10_structure_in_the_first_hollow": {"cell_A": [[3.4033, -1.9649, 0.0], [3.4033, 1.9649, 0.0], [0.0, 0.0, 28.0]], "fractional_positions": {"S": "0.0000 0.0000 0.2570; 0.3333 0.3333 0.5555", "In": "0.3333 0.3333 0.2977; 0.3333 0.3333 0.3974; 0.0000 0.0000 0.5962; 0.0000 0.0000 0.6958", "Se": "0.0000 0.0000 0.4445; 0.3333 0.3333 0.7430"}}, "run_times": ["r²SCAN+rVV10 relaxation in VASP, 3 runs (4 atoms): 218 to 451 s each on 8 vCPUs (AMD EPYC, Intel Xeon).", "r²SCAN+rVV10 relaxation in VASP, 3 runs (8 atoms): 585 to 978 s each on 16 vCPUs (AMD EPYC, Intel Xeon).", "r²SCAN+rVV10 relaxation in VASP, 6 runs (8 atoms): 500 to 927 s each on 32 vCPUs (AMD EPYC, Intel Xeon).", "r²SCAN+rVV10 single point and bands in VASP, 2 runs (8 atoms): 201 to 499 s each on 32 vCPUs (AMD EPYC).", "r²SCAN+rVV10 single points in VASP, 2 runs (8 atoms): 910 to 1,216 s each on 16 vCPUs (AMD EPYC).", "rev-vdW-DF2 relaxation in VASP, 5 runs (4 to 8 atoms): 55 to 404 s each on 8 vCPUs (AMD EPYC, Intel Xeon).", "rev-vdW-DF2 relaxation in VASP, 5 runs (8 atoms): 240 to 447 s each on 16 vCPUs (AMD EPYC, Intel Xeon).", "rev-vdW-DF2 single point and bands in VASP, 2 runs (8 atoms): 156 to 238 s each on 16 vCPUs (AMD EPYC).", "rev-vdW-DF2 single point and bands with spin–orbit coupling in VASP, 2 runs (8 atoms): 597 to 927 s each on 32 vCPUs (AMD EPYC).", "rev-vdW-DF2 single points in VASP, 2 runs (8 atoms): 614 to 657 s each on 8 vCPUs (AMD EPYC).", "optB86b-vdW relaxation in VASP, 5 runs (4 to 8 atoms): 65 to 395 s each on 8 vCPUs (AMD EPYC, Intel Xeon).", "optB86b-vdW relaxation in VASP, 5 runs (8 atoms): 220 to 543 s each on 16 vCPUs (AMD EPYC).", "optB86b-vdW single point and bands in VASP, 2 runs (8 atoms): 154 to 163 s each on 16 vCPUs (AMD EPYC).", "optB86b-vdW single points in VASP, 2 runs (8 atoms): 616 to 620 s each on 8 vCPUs (AMD EPYC).", "LDA relaxation in VASP, 10 runs (4 to 8 atoms): 42 to 667 s each on 8 vCPUs (AMD EPYC).", "LDA single point and bands in VASP, 2 runs (8 atoms): 131 to 183 s each on 16 vCPUs (AMD EPYC, Intel Xeon).", "LDA single points in VASP, 2 runs (8 atoms): 338 to 339 s each on 8 vCPUs (AMD EPYC, Intel Xeon).", "HSE06-D3(BJ) single point in VASP, 4 runs (8 atoms): 533 to 897 s each on 32 vCPUs (AMD EPYC, Intel Xeon).", "r²SCAN+rVV10 single points with spin in VASP, 2 runs (8 atoms): 792 to 931 s each on 16 vCPUs (AMD EPYC, Intel Xeon).", "r²SCAN+rVV10 single points of the layers, together and alone, in VASP, 2 runs (8 atoms): 257 to 357 s each on 16 vCPUs (AMD EPYC)."]}